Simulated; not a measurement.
{"formula": "Cs2CoF4", "space_group": "I4/mmm", "property": "effective masses", "method": {"name": "r²SCAN+U without spin–orbit coupling or phonons, as the bare bands' conductivity masses, averaged over each edge's carriers at 300 K", "program": "The DFT code and BoltzTraP2 26.3.1"}, "notes": ["A carrier's mass is the harmonic mean over directions.", "The distance to the next band is the least at one k-point, among the states within 0.1 eV of the edge.", "The masses are averaged over magnetic domains.", "The moments are held in their order, which a real crystal may have lost at 300 K. Another order, even of nearly the same energy, can halve or double a heavy mass.", "Values are capped at 50 mₑ. A heavier mass is only rough, and the interpolation's noise can make it far too light.", "These masses can depend strongly on the U, and with the same U two codes differed by a quarter in one of our tests. Real carriers in such a crystal may hop as small polarons, which are left out.", "The remaining notes are on the crystal's structure and ground state.", "In our tests on five chlorides and bromides, the gap in r²SCAN with a U was up to 1.5 eV too narrow. We have tested no fluoride, whose gap may be several eV too narrow.", "r²SCAN+U can choose the wrong magnetic order, or give one to a crystal that really has none."], "caution": "Some of these results are doubtful; see the notes after them.", "values": {"electron_mass_mₑ": "over 50", "electron_masses_by_direction_mₑ": {"in the ab plane": "over 50", "along c": "over 50"}, "electron_density_of_states_mass_mₑ": 27, "effective_density_of_conduction_states_at_300_K_per_cm3": 3.4e+21, "distance_to_the_next_conduction_band_of_its_spin_eV": 0.82, "hole_mass_mₑ": 26, "hole_masses_by_direction_mₑ": {"in the ab plane": 17, "along c": "over 50"}, "hole_density_of_states_mass_mₑ": 14, "effective_density_of_valence_states_at_300_K_per_cm3": 1.3e+21, "distance_to_the_next_valence_band_of_its_spin_eV": 0.09}, "structure": {"cell": {"a": 4.255, "c": 14.591}, "sites": [["Cs", "4e", 0, 0, 0.3524], ["Co", "2a", 0, 0, 0], ["F", "4c", 0, 0.5, 0], ["F", "4e", 0, 0, 0.1374]], "relaxed_in": "r²SCAN+U (U = 2.3 eV on Co)", "starting_structure": "a calculated one from the Alexandria database"}, "ground_state": {"method": "r²SCAN+U", "program": "dft", "energy_above_hull_meV_per_atom": 0, "magnetic_order": "antiferromagnetic"}, "notes_on_the_results": {"notes": ["Electrons: 230 mₑ in the ab plane and 110 along c, with a harmonic mean of 170. Their density-of-states mass, with all bands and valleys, is 26.6 mₑ. At the edge's own wavevector, the next band of its spin lies 1.09 eV higher. Among the states within 0.1 eV of the edge, that vertical distance falls to about 0.82 eV.", "Holes: 17.3 mₑ in the ab plane and 650 along c, with a harmonic mean of 25.6. Their density-of-states mass, with all bands and valleys, is 13.7 mₑ. At the edge's own wavevector, the next band of its spin lies 0.16 eV lower. Among the states within 0.1 eV of the edge, that vertical distance falls to about 0.09 eV.", "The magnetic cell is twice as large as the crystal's primitive cell. That folds the bands, so the next band can be the same one, brought from another wavevector."], "on_the_method": {"known_error": "We have no test on magnets or on bands as narrow as its electrons' and holes', whose masses depend strongly on the functional and the U, and whose real carriers often hop as small polarons."}}, "run_times": {"this_property": ["r²SCAN+U single point with band energies, 4 runs (14 atoms, 144 k-points, spin-polarised): from 17 s (bands at 66 k-points) to 2.0 min (bands at 320 k-points) on 16 vCPUs (Intel Xeon), summing to 3.3 min.", "BoltzTraP2, band interpolation and Boltzmann transport (14 atoms, 6 bands, 101 irreducible k-points): 3 s on 4 vCPUs (AMD EPYC).", "Together these used 54 vCPU-minutes."]}}